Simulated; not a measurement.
{"formula": "C4H6N6O6", "space_group": "P-1", "property": "electric field gradients and quadrupole couplings", "method": {"name": "r²SCAN+rVV10", "program": "dft", "known_error": "In our tests on 74 crystals, 83 quadrupole couplings of various elements lay typically 10% from the measured ones, and within 25% four times in five, though small ones can be far off."}, "notes": ["The gradients are for atoms at rest. Vzz is the tensor's principal value of largest size. A coupling is the size of eQVzz/h, for the isotope's tabulated quadrupole moment Q (Stone, IAEA, INDC(NDS)-0833, 2021). A site's number counts its element's sites in the structure's order.", "Our tests had no ²H, and no ¹⁴N in a molecule. Where water or a CH₃, NH₃ or NH₄ group turns, a measured coupling is an average, and can be far smaller.", "The remaining notes are on the crystal's structure and ground state.", "In a crystal of molecules, the gap in r²SCAN+rVV10 was typically 35 to 45% narrower than by G₀W₀ in our tests."], "caution": "Some of these results are doubtful; see the notes after them.", "values": {"sites": {"C1": {"Vzz_1e21_V_per_m2": -1.69, "asymmetry": 0.31}, "C2": {"Vzz_1e21_V_per_m2": -1.7, "asymmetry": 0.37}, "C3": {"Vzz_1e21_V_per_m2": 1.85, "asymmetry": 0.42}, "C4": {"Vzz_1e21_V_per_m2": 1.92, "asymmetry": 0.49}, "H1": {"Vzz_1e21_V_per_m2": 2.05, "asymmetry": 0.21, "isotope": "2H", "quadrupole_coupling_size_MHz": 0.142, "highest_NQR_line_MHz": 0.114}, "H2": {"Vzz_1e21_V_per_m2": 2.14, "asymmetry": 0.21, "isotope": "2H", "quadrupole_coupling_size_MHz": 0.148, "highest_NQR_line_MHz": 0.119}, "H3": {"Vzz_1e21_V_per_m2": 3.88, "asymmetry": 0.12, "isotope": "2H", "quadrupole_coupling_size_MHz": 0.268, "highest_NQR_line_MHz": 0.209}, "H4": {"Vzz_1e21_V_per_m2": 3.91, "asymmetry": 0.12, "isotope": "2H", "quadrupole_coupling_size_MHz": 0.27, "highest_NQR_line_MHz": 0.211}, "H5": {"Vzz_1e21_V_per_m2": 3.86, "asymmetry": 0.11, "isotope": "2H", "quadrupole_coupling_size_MHz": 0.267, "highest_NQR_line_MHz": 0.208}, "H6": {"Vzz_1e21_V_per_m2": 3.88, "asymmetry": 0.12, "isotope": "2H", "quadrupole_coupling_size_MHz": 0.268, "highest_NQR_line_MHz": 0.209}, "O1": {"Vzz_1e21_V_per_m2": -20.8, "asymmetry": 0.82, "isotope": "17O", "quadrupole_coupling_size_MHz": 12.9, "highest_NQR_line_MHz": 3.51}, "O2": {"Vzz_1e21_V_per_m2": -21.1, "asymmetry": 0.78, "isotope": "17O", "quadrupole_coupling_size_MHz": 13.1, "highest_NQR_line_MHz": 3.59}, "O3": {"Vzz_1e21_V_per_m2": -14.7, "asymmetry": 0.74, "isotope": "17O", "quadrupole_coupling_size_MHz": 9.1, "highest_NQR_line_MHz": 2.51}, "O4": {"Vzz_1e21_V_per_m2": -22.0, "asymmetry": 0.7, "isotope": "17O", "quadrupole_coupling_size_MHz": 13.6, "highest_NQR_line_MHz": 3.78}, "O5": {"Vzz_1e21_V_per_m2": -14.4, "asymmetry": 0.77, "isotope": "17O", "quadrupole_coupling_size_MHz": 8.93, "highest_NQR_line_MHz": 2.45}, "O6": {"Vzz_1e21_V_per_m2": -22.0, "asymmetry": 0.74, "isotope": "17O", "quadrupole_coupling_size_MHz": 13.6, "highest_NQR_line_MHz": 3.76}, "N1": {"Vzz_1e21_V_per_m2": -1.79, "asymmetry": 0.44, "Vzz_axis": "at 62° to its shortest bond (to O)", "isotope": "14N", "quadrupole_coupling_size_MHz": 0.883, "highest_NQR_line_MHz": 0.759}, "N2": {"Vzz_1e21_V_per_m2": 6.34, "asymmetry": 0.62, "Vzz_axis": "at 78° to the line to its nearest atom, an H", "isotope": "14N", "quadrupole_coupling_size_MHz": 3.13, "highest_NQR_line_MHz": 2.84}, "N3": {"Vzz_1e21_V_per_m2": 6.46, "asymmetry": 0.75, "Vzz_axis": "at 77° to the line to its nearest atom, an H", "isotope": "14N", "quadrupole_coupling_size_MHz": 3.19, "highest_NQR_line_MHz": 3.0}, "N4": {"Vzz_1e21_V_per_m2": -1.7, "asymmetry": 0.52, "Vzz_axis": "at 63° to its shortest bond (to O)", "isotope": "14N", "quadrupole_coupling_size_MHz": 0.842, "highest_NQR_line_MHz": 0.741}, "N5": {"Vzz_1e21_V_per_m2": -9.31, "asymmetry": 0.55, "Vzz_axis": "at 40° to its shortest bond (to C)", "isotope": "14N", "quadrupole_coupling_size_MHz": 4.6, "highest_NQR_line_MHz": 4.08}, "N6": {"Vzz_1e21_V_per_m2": -9.29, "asymmetry": 0.52, "Vzz_axis": "at 40° to its shortest bond (to C)", "isotope": "14N", "quadrupole_coupling_size_MHz": 4.59, "highest_NQR_line_MHz": 4.04}}}, "structure": {"cell": {"a": 4.903, "b": 9.23, "c": 9.316, "alpha": 99.86, "beta": 99.1, "gamma": 99.57}, "sites": [["C", "2i", 0.0119, 0.0739, 0.4911], ["C", "2i", 0.0184, 0.4264, 0.9962], ["C", "2i", 0.1483, 0.6278, 0.9077], ["C", "2i", 0.1622, 0.8672, 0.4175], ["H", "2i", 0.2561, 0.1974, 0.3627], ["H", "2i", 0.2714, 0.3013, 0.8738], ["H", "2i", 0.2411, 0.0536, 0.8967], ["H", "2i", 0.2504, 0.4523, 0.4013], ["H", "2i", 0.4614, 0.0895, 0.7978], ["H", "2i", 0.4631, 0.4159, 0.2985], ["O", "2i", 0.0609, 0.8616, 0.9344], ["O", "2i", 0.1004, 0.6323, 0.4595], ["O", "2i", 0.3219, 0.3712, 0.3487], ["O", "2i", 0.337, 0.7999, 0.7833], ["O", "2i", 0.3584, 0.1352, 0.8682], ["O", "2i", 0.3958, 0.6926, 0.3178], ["N", "2i", 0.1868, 0.7718, 0.8719], ["N", "2i", 0.1878, 0.0956, 0.3948], ["N", "2i", 0.1948, 0.4002, 0.9005], ["N", "2i", 0.2249, 0.7219, 0.3959], ["N", "2i", 0.2749, 0.5223, 0.8468], ["N", "2i", 0.2802, 0.971, 0.35]], "relaxed_in": "r²SCAN+rVV10", "starting_structure": "a measured one from the Crystallography Open Database"}, "ground_state": {"method": "r²SCAN+rVV10", "program": "dft", "energy_above_hull_meV_per_atom": 493, "magnetic_order": "none"}, "notes_on_the_results": {"notes": ["By Löwdin's projections, N3's p orbital along the axis of Vzz holds 1.06 electrons, and the two across it 1.39 each on average; N5's p orbital along the axis of Vzz holds 1.52 electrons, and the two across it 1.10 each on average; N6's p orbital along the axis of Vzz holds 1.52 electrons, and the two across it 1.10 each on average. These counts move charge from anions to cations, so they compare only between sites with like neighbours, and to about 0.03 electron. In our tests such counts followed large changes of a gradient, but not always those of about 10%.", "Where the asymmetry is near 1, Vzz's sign and axis say little.", "The remaining notes are on the crystal's structure and ground state.", "Its volume ends 10% smaller than in the measured structure from which it began. The calculation leaves out thermal and zero-point expansion."]}, "run_times": {"this_property": ["r²SCAN+rVV10 single point with electric field gradients (44 atoms, 108 k-points): 21 s on 16 vCPUs (AMD EPYC).", "r²SCAN+rVV10 single point (44 atoms, 108 k-points): 33 s on 16 vCPUs (AMD EPYC).", "Together these used 14 vCPU-minutes."]}}